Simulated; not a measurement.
{"formula": "BiSnIrO6", "space_group": "P-31c", "property": "orbital make-up of the electronic states", "method": {"name": "r²SCAN, with Löwdin's projections of the states", "program": "our DFT code", "known_error": "In our tests on 61 crystals, our DFT code and VASP agreed within 0.05 eV on a centre and 1 point on a share nine times in ten, but another choice of orbitals often changes a share by 10 to 60% of itself, and typically moves a centre by 0.1 eV, or by 0.3 for an early metal's d and 0.7 for a metal's p."}, "notes": ["Our DFT code projects the states on free atoms' orbitals, made orthogonal by Löwdin's method, and our own script averages over energy, so counts and shares are approximate.", "A shell's centre is the mean energy of the middle 80% of its filled states, over all its element's atoms, and its marks are the means around their 10% and 90% points. Its count includes its share of the bonds, so a formally empty shell has one too.", "What a shell has below the lowest energy that is counted, as in the 2s bands of N, O and F, is left out, so its count can be short.", "Energies are from the Fermi level, and states are counted down to −12 eV, or −17 for Bi 6s and Sn 5s. A shell may have gaps between its marks, so its centre is a mean and needn't be a level. Weight in a distant band can pull a mark far out, and the centre too.", "Densities of states are of both spins, and are converged to about 5%, except beside narrow peaks and in dips. Those at the Fermi level are averaged over about 0.1 eV, so beside a steep edge they take in its tail.", "The rest of the states lies in shells that aren't named, such as most elements' outer s, or in no orbital, as between the atoms. Most metals' empty p shells aren't projected on, so their neighbours' counts and shares take in part of that weight.", "These states are calculated without spin–orbit coupling, which would split Bi 6p, Ir 5d and Sn 5p.", "The remaining notes are on the crystal's structure and ground state.", "Without a U, r²SCAN can turn an insulating oxide or halide with moments into a metal.", "The magnetic orders were compared without spin–orbit coupling, which is strong on Ir, and can change which is lowest.", "r²SCAN can give a metal moments that are too large, or that the real one lacks, and can choose the wrong order."], "structure": {"cell": {"a": 5.34, "c": 9.727}, "sites": [["Bi", "2b", 0, 0, 0], ["Sn", "2c", "1/3", "2/3", 0.25], ["Ir", "2d", "2/3", "1/3", 0.25], ["O", "12i", 0.0148, 0.3715, 0.6389]], "relaxed_in": "r²SCAN", "starting_structure": "a calculated one from the Alexandria database"}, "values": {"filled_shells": {"Bi 6s": {"electrons_per_atom": 1.8, "centre_eV": -9.15, "lower_mark_eV": -10.8, "upper_mark_eV": -1.7}, "Bi 6p": {"electrons_per_atom": 1.2, "centre_eV": -4.94, "lower_mark_eV": -7.2, "upper_mark_eV": -1.9}, "Sn 5s": {"electrons_per_atom": 0.7, "centre_eV": -7.27, "lower_mark_eV": -8.4, "upper_mark_eV": -2.8}, "Sn 5p": {"electrons_per_atom": 0.8, "centre_eV": -5.26, "lower_mark_eV": -7.1, "upper_mark_eV": -2.5}, "Ir 5d": {"electrons_per_atom": 6.4, "centre_eV": -4.32, "lower_mark_eV": -7.2, "upper_mark_eV": -0.5}, "O 2p": {"electrons_per_atom": 4.9, "centre_eV": -4.0, "lower_mark_eV": -7.1, "upper_mark_eV": -1.7}}, "states_at_the_fermi_level_per_eV_per_atom": 0.34, "mean_states_per_eV_per_atom_in_ranges_from_the_fermi_level": {"−1.5 to 0 eV": 0.33, "−0.3 to 0 eV": 0.31, "0 to 0.3 eV": 0.39, "0 to 1.5 eV": 0.15}, "shares_at_the_fermi_level_percent": {"Ir 5d": 52, "O 2p": 40, "Bi 6p": 2, "Sn 5s": 2, "Bi 6s": 1, "Sn 5p": 1, "the rest": 2}, "states_at_the_fermi_level_per_eV_per_atom_of_its_element": {"Bi 6s": 0.031, "Bi 6p": 0.071, "Sn 5s": 0.05, "Sn 5p": 0.026, "Ir 5d": 1.6, "O 2p": 0.2}}, "ground_state": {"method": "r²SCAN", "program": "our DFT code", "energy_above_hull_meV_per_atom": 72, "magnetic_order": "ferromagnetic"}, "notes_on_the_results": {"notes": ["Within 1.5 eV of the Fermi level the density of states, per eV and atom and averaged over about 0.1 eV, is highest (0.39) at +0.15 eV. Within 1.5 eV of the Fermi level it is lowest (0.000) at the upper end of that range."]}, "run_times": {"this_property": ["Our DFT code, r²SCAN single point with density of states (18 atoms, 256 k-points, 1,372-point k-mesh for the density of states, spin-polarised): 1.9 min on 16 vCPUs (AMD EPYC)."]}}